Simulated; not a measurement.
{"formula": "Na2SrMnCl6", "space_group": "R3", "property": "band gap", "method": {"name": "HSE06, without phonons or spin–orbit coupling", "program": "dft"}, "notes": ["The least direct gap is taken within one spin.", "Excitations within a partly filled d shell can absorb light far below this gap.", "Coordinates of k are in the reciprocal axes of the conventional cell.", "The remaining notes are on the crystal's structure and ground state.", "r²SCAN+U+rVV10 can choose the wrong magnetic order, or give one to a crystal that really has none."], "caution": "The crystal's structure or ground state is in some doubt; see the notes after the results.", "values": {"band_gap_eV": 5.71, "gap_type": "indirect", "valence_top_at": "zone-boundary point k = (0.5, 0, 0.5)", "conduction_bottom_at": "Γ", "least_direct_gap_eV": 5.82, "least_direct_gap_at": "Γ", "sizes_of_the_largest_moments_within_atomic_spheres_μB": {"Mn": 4.52}}, "structure": {"cell": {"a": 6.886, "c": 18.507}, "sites": [["Na", "3a", 0, 0, 0], ["Na", "3a", 0, 0, 0.4933], ["Sr", "3a", 0, 0, 0.1989], ["Mn", "3a", 0, 0, 0.6928], ["Cl", "9b", 0.0047, 0.3638, 0.4298], ["Cl", "9b", 0.0401, 0.6588, 0.2704]], "relaxed_in": "r²SCAN+U+rVV10 (U = 1.7 eV on Mn)", "starting_structure": "a calculated one from the Alexandria database"}, "ground_state": {"method": "r²SCAN+U+rVV10", "program": "dft", "energy_above_hull_meV_per_atom": 46, "band_gap_eV": 4.95, "magnetic_order": "ferromagnetic", "kind_of_order_is_decided_in_this_method": false}, "notes_on_the_results": {"notes": ["Both edges belong to the majority spin.", "The remaining notes are on the crystal's structure and ground state.", "The magnetic order is undecided, since the lowest states are too close to rank with confidence.", "The gap depends on the order: in r²SCAN+U+rVV10 and on the same k-points, another state, with opposed spins and no net moment, has a gap that is 0.12 eV wider."], "on_the_method": {"known_error": "We have no test on such salts of divalent manganese, and in our tests on ten ionic halides without moments, to which it gave 4 to 6 eV, HSE06 was 1.1 to 2.6 eV narrower than the measured band gap."}}, "run_times": {"this_property": ["HSE06 single point with band energies (10 atoms, 25 k-points, bands at 5 k-points, spin-polarised): 47 s on 16 vCPUs (Intel Xeon)."]}}